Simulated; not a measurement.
{"formula": "TiAlSb", "space_group": "I4/mmm", "property": "electric field gradients and quadrupole couplings", "method": {"name": "r²SCAN", "program": "dft", "known_error": "In our tests on 74 crystals, 83 quadrupole couplings of various elements lay typically 10% from the measured ones, and within 25% four times in five, though small ones can be far off."}, "notes": ["The gradients are for atoms at rest. Vzz is the tensor's principal value of largest size. A coupling is the size of eQVzz/h, for the isotope's tabulated quadrupole moment Q (Stone, IAEA, INDC(NDS)-0833, 2021).", "Spin–orbit coupling is left out, which can move the gradients at and beside Sb. In our tests it moved some heavy elements' by next to nothing, and Bi's in Bi₂Se₃ by over half."], "caution": "Some of these results are doubtful; see the notes after them.", "values": {"sites": {"Ti": {"Vzz_1e21_V_per_m2": -3.3, "asymmetry": 0.63, "isotope": "49Ti", "quadrupole_coupling_size_MHz": 19.7, "highest_NQR_line_MHz": 4.05}, "Al": {"Vzz_1e21_V_per_m2": -1.1, "asymmetry": 0.0, "isotope": "27Al", "quadrupole_coupling_size_MHz": 3.91, "highest_NQR_line_MHz": 1.17}, "Sb": {"Vzz_1e21_V_per_m2": -12.2, "asymmetry": 0.0, "Vzz_axis": "along c (towards a neighbouring Al)", "isotope": "121Sb", "quadrupole_coupling_size_MHz": 160, "highest_NQR_line_MHz": 48.1}}}, "structure": {"cell": {"a": 4.23, "c": 13.066}, "sites": [["Ti", "4c", 0, 0.5, 0], ["Al", "4e", 0, 0, 0.1394], ["Sb", "4e", 0, 0, 0.3487]], "relaxed_in": "r²SCAN", "starting_structure": "a calculated one from the Alexandria database"}, "ground_state": {"method": "r²SCAN", "program": "dft", "energy_above_hull_meV_per_atom": 98, "magnetic_order": "none"}, "notes_on_the_results": {"notes": ["By Löwdin's projections, Sb's p orbital along the axis of Vzz holds 1.25 electrons, and the two across it 1.14 each on average. These counts move charge from anions to cations, so they compare only between sites with like neighbours, and to about 0.03 electron. In our tests an imbalance of under 0.2 electron followed the gradient poorly.", "At Ti and Al, a coarser mesh of k-points may change the gradient by up to a quarter, or by 0.04 × 10²¹ V/m² where it is small."]}, "run_times": {"this_property": ["r²SCAN single point with electric field gradients (6 atoms, 4,000 k-points): 9 s on 16 vCPUs (AMD EPYC).", "r²SCAN single point with electric field gradients (6 atoms, 1,728 k-points): 14 s on 4 vCPUs (AMD EPYC).", "r²SCAN single point (6 atoms, 800 k-points): 12 s on 4 vCPUs (AMD EPYC).", "Together these used 4.1 vCPU-minutes."]}}